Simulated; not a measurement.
{"formula": "Cs2AuBr4", "space_group": "P4/mmm", "property": "Mössbauer parameters", "of": {"nucleus": "197Au"}, "method": {"name": "r²SCAN+rVV10", "program": "dft", "known_error": "Those of linear gold(I) were 11 to 38% too small, and those of square-planar gold(III) up to 1.9 mm/s off, most of all where the measured one is near zero. These runs use the DFT code's usual PAW data, as the ground state did."}, "notes": ["The hyperfine field rests on the calculated magnetic order, leaves out its orbital and dipolar parts, which can be as large, and isn't given as a value. It has hardly been tested at this nucleus, and may be several times off.", "Spin–orbit coupling is left out, which can move the gradients at and beside Au. In our tests it moved some heavy elements' by next to nothing, and Bi's in Bi₂Se₃ by over half.", "The gradients are those of the magnetic state, whose order, uneven filling of the orbitals or slight distortion can give a site a gradient or an asymmetry that the structure's symmetry forbids.", "The line was fitted to shifts from −1.47 to +2.45 mm/s, so one outside that range may be further off.", "The remaining notes are on the crystal's structure and ground state.", "Without a U, the gap in r²SCAN+rVV10 of a compound with moments on an open d shell can be several times too narrow.", "r²SCAN+rVV10 can choose the wrong magnetic order, or give one to a crystal that really has none."], "caution": "The crystal's structure or ground state is in some doubt; see the notes after the results.", "structure": {"cell": {"a": 7.795, "c": 4.754}, "sites": [["Cs", "2e", 0, 0.5, 0.5], ["Au", "1a", 0, 0, 0], ["Br", "4j", 0.234, 0.234, 0]], "relaxed_in": "r²SCAN+rVV10", "starting_structure": "a calculated one from the Alexandria database"}, "values": {"sites": {"Au": {"isomer_shift_mm_per_s": null, "quadrupole_splitting_mm_per_s": 2.23, "Vzz_1e21_V_per_m2": 21.1, "asymmetry": 0, "Vzz_axis": "along c", "contact_hyperfine_field_T": null}}}, "ground_state": {"method": "r²SCAN+rVV10", "program": "dft", "energy_above_hull_meV_per_atom": 76, "magnetic_order": "antiferromagnetic"}, "notes_on_the_results": {"notes": ["The parameters are for atoms at rest. Velocities are for the γ ray of 77.3 keV. The splitting has the sign of eQVzz, for the ground level's tabulated quadrupole moment Q of +547 mb (Stone, IAEA, INDC(NDS)-0833, 2021).", "At Au the isomer shift comes out as −1.53 mm/s.", "At Au the calculation gives a contact hyperfine field of size 97.5 T.", "By Löwdin's projections in the DFT code, Au's d orbitals hold 9.55 electrons, and dxy + dx²−y² − (dxz + dyz)/2 − dz² is −0.30, with z along the axis of Vzz. These counts move charge from anions to cations, so they compare only between sites with like neighbours, and to about 0.03 electron. A positive imbalance makes Vzz more positive, but uneven p orbitals, which aren't counted, often outweigh it.", "The isomer shift is against a source in Pt, from the density at the nucleus by a straight line that is fitted to the measured shifts of 12 sites. It misses those by nearly a fifth of their range, so the shift isn't given as a value.", "The remaining notes are on the crystal's structure and ground state.", "Learned potentials relaxed some other structures of this formula and put them higher, and DFT didn't calculate them, so one may still be lower."]}, "run_times": {"this_property": ["r²SCAN+rVV10 single point with electric field gradients (14 atoms, 4×4×4 k-mesh, spin-polarised): 96 s on 4 vCPUs (Intel Xeon).", "r²SCAN+rVV10 single point (14 atoms, 4×4×4 k-mesh, spin-polarised): 43 s on 16 vCPUs (Intel Xeon).", "Together these used 18 vCPU-minutes."]}}